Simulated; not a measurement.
{"formula": "SrZn(SeO3)2", "space_group": "P2_1/c", "property": "vacancy", "of": {"defect": "Sr vacancy", "charge": 0}, "method": {"name": "r²SCAN supercell, relaxed in a fixed cell", "program": "dft", "known_error": "In 25 pure metals the vacancy's energy was 0.3 eV from the measured one on average and up to 1.1 eV off, and five vacancies other than O's in compounds with a gap were 0.2 to 1.1 eV too low; no alloy or metallic compound was checked, and of magnetic compounds only two oxides, whose O vacancies were 0.3 and 0.9 eV too high."}, "notes": ["Only the neutral defect was calculated, though in a crystal with a gap a charged one may cost less.", "The remaining notes are on the crystal's structure and ground state.", "The gap in r²SCAN is typically 20 to 30% too narrow, by our tests."], "structure": {"cell": {"a": 4.511, "b": 14.936, "c": 10.025, "beta": 111.47}, "sites": [["Sr", "4e", 0.215, 0.1172, 0.4562], ["Zn", "4e", 0.0065, 0.1495, 0.7716], ["Se", "4e", 0.1295, 0.6949, 0.4394], ["Se", "4e", 0.4718, 0.504, 0.7221], ["O", "4e", 0.0828, 0.2113, 0.9506], ["O", "4e", 0.1006, 0.5186, 0.727], ["O", "4e", 0.1589, 0.1839, 0.2211], ["O", "4e", 0.2246, 0.6938, 0.9263], ["O", "4e", 0.3326, 0.5363, 0.1099], ["O", "4e", 0.4192, 0.115, 0.752]], "relaxed_in": "r²SCAN", "starting_structure": "a measured one from the Crystallography Open Database"}, "values": {"formation_energy_with_its_atom_put_in_its_element_eV": null, "element_as": null, "change_of_net_moment_muB": null}, "ground_state": {"method": "r²SCAN", "program": "dft", "energy_above_hull_meV_per_atom": 0, "magnetic_order": "none"}, "notes_on_the_results": {"notes": ["Its energy isn't settled. Of the 86 atoms over 5.1 Å away, it moves 1 by more than the 0.5 Å that is allowed. The largest such move is O's 1.00 Å, so the supercell may be too small for it, or the crystal unstable. In a supercell of 120 atoms that repeats every 10.8 Å, the calculation gave 10.30 eV for the vacancy, against fcc Sr (space group Fm-3m, ferromagnetic in r²SCAN, unlike the real metal; the moments lower that metal by about 8 meV per Sr atom). A lone vacancy's energy in this crystal may be very different, so nothing here counts as a value. A learned potential (PET-OMat) gave DFT its first guess. Four further starting structures for DFT had a new bond between two of the vacancy's anions. Those gave no clearly lower form."]}, "run_times": {"this_property": ["The learned potential PET-OMat, relaxations of a supercell with a vacancy (119 atoms, 1 defect position): 7.7 min on 16 vCPUs (AMD EPYC).", "r²SCAN relaxation in a fixed cell, 8 runs (4 k-points): from 1.7 min (119 atoms, 11 steps) to 3.5 min (119 atoms, spin-polarised, 10 steps) on 16 vCPUs (AMD EPYC), summing to 20 min.", "r²SCAN single point, 17 runs: from 16 s (40 atoms, 24 k-points) to 89 s (119 atoms, 4 k-points, spin-polarised) on 16 vCPUs (AMD EPYC), summing to 18 min.", "r²SCAN single point (40 atoms, 12 k-points): 19 s on 4 vCPUs (AMD EPYC).", "Together these used 12 vCPU-hours.", "Its runs, timed or not, include those on the perfect crystal, but not any shared ones behind its element's energy."]}}